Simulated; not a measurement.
{"formula": "Sc2CoRu", "space_group": "Fm-3m", "property": "optical response and colour of a metal", "method": {"name": "r²SCAN", "program": "dft", "known_error": "In our tests on 21 metals, its reflectance near 633 nm missed the measured one by 4 percentage points in the median, but by 19 to 28 in copper, TiN and AuAl₂, and in an earlier test by 38 in VN."}, "notes": ["The spectrum is that of independent particles, without local fields or spin–orbit coupling. The free electrons' damping isn't calculated, but taken as 0.1 eV. The transitions between bands are smeared by 0.1 eV, and their lifetimes, which would smooth peaks and dips, are left out.", "A reflectance is a flat surface's at normal incidence, and the colour is that of its mirror reflection in daylight. They and ε are means over polarisations. The film is free-standing and has that mean ε, and the sunlight is AM1.5G. The sphere is far smaller than the wavelength, and a value for a range is a mean over photon energy. The dip is the lowest clear local minimum from 390 to 750 nm, and its place is only rough.", "These are the figures of the magnetic order that is given, and can change much with that order. The plasma energy and colour can be far off if the moments are false. Its magnetic order, with its orbitals, has less symmetry than the structure, and so adds to any difference between polarisations. Domains, or warmth, would average that part out.", "The lowest plasmon is taken as the first energy at which ε₁ rises through zero with an ε₂ under 2, or under 5 if that zero is sharp. The strongest peak of energy loss can lie far higher. Over 8 eV ε₁ often grazes zero, so the plasmon can be many eV wide, and another zero could have counted. Its energy hasn't been tested against measurement.", "The remaining notes are on the crystal's structure and ground state.", "r²SCAN puts the magnetic metals Cr, Fe and Co too low in energy beside many of their compounds, so one that has been made can seem unstable, most of all where that element is among its competing phases.", "r²SCAN can give a metal moments that are too large, or that the real one lacks, and can choose the wrong order."], "structure": {"cell": {"a": 6.348}, "sites": [["Sc", "8c", 0.25, 0.25, 0.25], ["Co", "4a", 0, 0, 0], ["Ru", "4b", 0.5, 0.5, 0.5]], "relaxed_in": "r²SCAN", "starting_structure": "a calculated one from the Open Quantum Materials Database"}, "values": {"unscreened_plasma_energy_of_free_electrons_eV": 4.02, "least_unscreened_plasma_energy_over_polarisations_eV": 3.92, "lowest_plasmon_eV": 11.48, "interband_onset_eV": null, "reflectance_percent": {"450 nm": 43, "550 nm": 46, "633 nm": 52, "650 nm": 51}, "permittivity_at_633_nm": {"ε1": 0.11, "ε2": 18}, "dip_in_reflectance": {"wavelength_nm": 400, "reflectance_percent": 40}, "interband_ε2": {"0.5 eV": 30, "0.75 eV": 31, "1 eV": 40, "1.25 eV": 34, "1.5 eV": 22, "2 eV": 17, "3 eV": 12, "5 eV": 12}, "colour_CIELAB": {"L*": 74, "a*": 4, "b*": 4, "C*": 6}, "sunlight_absorbed_by_an_opaque_piece_percent": 45, "daylight_through_a_10_nm_film_percent": 31, "absorption_of_a_small_sphere_in_water_um2_per_um3": {"400 to 700 nm": 15, "700 to 1350 nm": 5.6}, "mean_interband_ε2_from_800_to_2500_nm": 32}, "ground_state": {"method": "r²SCAN", "program": "dft", "energy_above_hull_meV_per_atom": 24, "magnetic_order": "antiferromagnetic"}, "notes_on_the_results": {"notes": ["The free electrons' plasma energy is 4.02 eV (4.1 at 44° from a, 4.1 at 35° from c and 3.9 at 55° from b). The mean ε₁ first rises through zero at 0.75 eV, but with an ε₂ of 34 that is too damped to count as a plasmon. The lowest zero that is sharp, or has little loss, is the plasmon at 11.48 eV.", "Up to 8 eV, the mean ε₂ of the transitions between bands has local peaks of 43 at 1.1 eV and 20 at 3.9 eV. It is already over 1 at 0.3 eV, the lowest energy that is looked at, so no onset is given. A clear window, in which it stays under 1 just above the plasmon, is looked for only where the plasmon lies under 5 eV.", "At 633 nm, by axis, ε is −0.61 + 19i at 55° from c, 0.47 + 17i at 38° from c and 0.47 + 17i at 38° from a. Depending on the polarisation, the reflectance runs from 51 to 53%, a contrast of 2 points.", "The absorption of a small sphere of it in water has no strong, clear peak between 0.5 and 5 eV, but rises to 43 μm² per μm³ by 5 eV. The sphere's plasmon needs ε₁ near −3.5 and a small ε₂.", "From 1.79 eV to 2.22 eV, ε₁ is negative for one polarisation and positive for another, and that is the widest of several such stretches. But to count as hyperbolic it has to be larger in size than ε₂ in both, and no such range is 0.05 eV wide. Within that stretch it comes nearest at 2.20 eV, where ε is −0.59 + 14i at 55° from c and 0.67 + 14i at 45° from a."]}, "run_times": {"this_property": ["r²SCAN single point with independent-particle optics (8 atoms, 864 k-points, 135 bands, k·p interpolation between the k-points, spin-polarised): 70 s on 16 vCPUs (AMD EPYC)."]}}